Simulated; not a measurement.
{"material": "Mo(110) on NaF(110) (rock salt structure)", "family": "metal films on oxides and halides", "design": {"metal": "Mo(110)", "substrate": "NaF(110)"}, "interface": "Mo(110) on NaF(110) (rock salt structure)", "metal_structure": "bcc", "model": "A clean film on a clean face, at 0 K. It is strained to a common cell with at least six of its atoms to a layer, and never to a smaller one or a multiple of that, even where the two lattices match, so it usually meets the face at many different sites. The work of adhesion is the work to part them, or twice the metal's surface energy if that is less. The contact angle follows from it by the Young–Dupré equation.", "method": "r²SCAN+rVV10 with PAW at 450 eV, in the DFT code. The learned potential PET-MAD searched for the face's reconstruction and the film's placing, and DFT relaxed the lowest that it found, with the ceramic's lower half held and the film's outer layers rigid. There is no dipole correction. Each material's crystal and surface energy, and an insulator's band edges, were calculated once beforehand, and aren't among this design's timed runs.", "check_against_measurements": {"summary": "The work of adhesion was compared with published wetting, mostly read at second hand (Harding 1970, Ogino 1973, Li 1992, Gladkikh 2015, and others). Nearly all is of liquid drops, whose works were divided by 0.78, the median ratio of the liquids' measured tensions to the calculated surface energies. On 46 pairs, changes were 0.73 J/m² off, against 0.84 for predicting none, but changes of substrate alone were no better than predicting none, and Fe, Co and Ni on silica came out about 1 J/m² too low. So the least change is supported only for a change of metal. A single contact angle, fitted to all pairs, does better, at 0.60. Pairs that reacted in the laboratory were left out, though some are allowed here, such as Ti on MgO. The angle was not scored, and the height and the barrier are unchecked. Three pairs that were found later, on Y₂O₃ and BaTiO₃, were missed by 0.4 to 0.6 J/m², and leave those figures nearly as they are. Only 16 of the listed crystals were compared, so the rest are unchecked, as are films of Sb, Bi and compounds.", "properties": {"work of adhesion": {"bar": "missed, with an error in a change of 0.73 J/m² where at most 0.45 was allowed, and 73% of signs right where 80% were needed", "least_change_taken_as_resolved": "0.8 J/m²"}}, "failed": {"a work of adhesion's change between two substrates": "an error in a change of 0.68 J/m², against a bar of 0.45 and 0.60 for predicting no change"}}, "known_limit": "The work to part is the strained film's, while the metal's surface energy is the unstrained one. The contact angle, the cap on the work of adhesion and any interface energy therefore mix the two, and may be biased where the strain changes the film's area by over 5%, as it does in this cell. The size of that bias wasn't calculated.", "work_of_adhesion_J_per_m2": 0.8, "work_to_part_J_per_m2": 0.8, "work_to_part_before_sides_relax_J_per_m2": 1.01, "work_to_part_by_PET_MAD_J_per_m2": 0.55, "given_back_as_sides_relax_J_per_m2": {"film": 0.15, "ceramic": 0.07}, "contact_angle_degrees": 140, "metal_surface_energy_J_per_m2": 3.37, "ceramic_surface_energy_mean_of_both_faces_J_per_m2": 0.83, "first_layer_above_highest_ceramic_atom_angstrom": 2.42, "first_layer_to_nearest_ceramic_atom": {"Mo–F": {"least_angstrom": 2.28, "mean_angstrom": 2.91, "film_atoms": 6, "film_atoms_near_the_least": 3, "near_means_within_angstrom": 0.35}, "Mo–Na": {"least_angstrom": 3.04, "mean_angstrom": 3.13, "film_atoms": 6, "film_atoms_near_the_least": 6, "near_means_within_angstrom": 0.35}}, "in_the_top_angstrom_of_a_cell_of_the_bare_face": "1 F and 1 Na", "area_angstrom2": 44.3, "film_principal_strains": [0.0281, 0.0281], "angle_as_laid_between_film_shortest_in_plane_bond_and_face_shortest_repeat_degrees": 15.8, "k_mesh": [5, 3, 1], "electron_barrier_with_HSE06_edges_eV": 2.44, "ceramic_HSE06_gap_on_its_mesh_eV": 8.73, "barrier_range_over_the_middle_atoms_eV": 0.16, "barrier_definition": "The bulk's HSE06 conduction edge, lined up on the electrostatic potential at the slab's middle atoms, less the slab's r²SCAN+rVV10 Fermi level. The range is the span of those atoms' line-ups. That span is between single sites of a thin, relaxed slab, and isn't the mean's error. In 173 test designs the innermost atoms alone moved the mean by at most about 0.25 eV.", "bulk_HSE06_and_r2SCAN_edges_seconds_on_16_CPUs": 4, "structure_relaxed_by_PET_MAD": {"cell_angstrom": [[3.232, 4.571, 0.0], [-6.464, 4.571, 0.0], [0.0, 0.0, 28.116]], "elements": ["F", "F", "F", "Na", "Na", "Na", "F", "F", "F", "Na", "Na", "Na", "F", "F", "F", "Na", "Na", "Na", "F", "F", "F", "Na", "Na", "Na", "F", "F", "F", "Na", "Na", "Na", "F", "F", "F", "Na", "Na", "Na", "Mo", "Mo", "Mo", "Mo", "Mo", "Mo", "Mo", "Mo", "Mo", "Mo", "Mo", "Mo", "Mo", "Mo", "Mo", "Mo", "Mo", "Mo", "Mo", "Mo", "Mo", "Mo", "Mo", "Mo"], "positions_angstrom": [[-3.232, 6.853, 5.5], [-0.0, 2.282, 5.5], [-0.0, 6.853, 5.5], [-3.231, 4.568, 5.534], [-3.231, 9.138, 5.534], [0.001, 4.568, 5.534], [-1.615, 4.569, 7.065], [-4.847, 4.569, 7.065], [1.616, 4.569, 7.065], [-1.616, 6.854, 7.053], [-4.848, 6.854, 7.053], [-1.616, 2.283, 7.053], [-3.232, 6.856, 8.72], [-0.0, 2.285, 8.72], [-3.232, 2.285, 8.72], [-3.232, 4.571, 8.72], [0.0, 0.0, 8.72], [-0.0, 4.571, 8.72], [-1.619, 4.564, 10.43], [-4.845, 4.569, 10.404], [1.619, 4.577, 10.424], [-1.624, 6.85, 10.286], [1.622, 2.287, 10.281], [-1.618, 2.288, 10.275], [-3.235, 6.851, 11.98], [0.027, 2.31, 11.944], [-0.035, 6.836, 11.958], [-3.253, 4.556, 12.02], [3.247, 4.579, 12.002], [0.007, 4.574, 12.03], [-1.678, 4.46, 13.742], [-4.885, 4.566, 13.68], [1.747, 4.687, 13.762], [-1.639, 6.824, 13.488], [1.62, 2.308, 13.47], [-1.616, 2.288, 13.38], [-4.308, 9.894, 15.951], [-2.735, 12.134, 16.222], [-5.456, 13.057, 15.902], [-7.878, 13.786, 15.868], [-6.799, 10.788, 16.206], [-6.459, 15.974, 16.239], [-3.704, 8.449, 18.14], [-2.157, 10.69, 18.167], [-4.808, 11.471, 18.212], [-7.463, 12.25, 18.162], [-3.196, 13.734, 18.19], [-5.89, 14.508, 18.164], [-4.266, 9.936, 20.393], [-2.65, 12.222, 20.393], [-5.343, 12.984, 20.393], [-8.037, 13.745, 20.393], [-6.959, 10.698, 20.393], [-6.421, 16.031, 20.393], [-3.728, 8.413, 22.616], [-2.112, 10.698, 22.616], [-4.805, 11.46, 22.616], [-7.498, 12.222, 22.616], [-3.189, 13.745, 22.616], [-5.882, 14.507, 22.616]]}, "structure_relaxed_by_DFT": {"cell_angstrom": [[3.232, 4.571, 0.0], [-6.464, 4.571, 0.0], [0.0, 0.0, 28.116]], "elements": ["F", "F", "F", "Na", "Na", "Na", "F", "F", "F", "Na", "Na", "Na", "F", "F", "F", "Na", "Na", "Na", "F", "F", "F", "Na", "Na", "Na", "F", "F", "F", "Na", "Na", "Na", "F", "F", "F", "Na", "Na", "Na", "Mo", "Mo", "Mo", "Mo", "Mo", "Mo", "Mo", "Mo", "Mo", "Mo", "Mo", "Mo", "Mo", "Mo", "Mo", "Mo", "Mo", "Mo", "Mo", "Mo", "Mo", "Mo", "Mo", "Mo"], "positions_angstrom": [[-3.232, 6.853, 5.5], [-0.0, 2.282, 5.5], [-0.0, 6.853, 5.5], [-3.231, 4.568, 5.534], [-3.231, 9.138, 5.534], [0.001, 4.568, 5.534], [-1.615, 4.569, 7.065], [-4.847, 4.569, 7.065], [1.616, 4.569, 7.065], [-1.616, 6.854, 7.053], [-4.848, 6.854, 7.053], [-1.616, 2.283, 7.053], [-3.232, 6.856, 8.72], [0.0, 2.285, 8.72], [-3.232, 2.285, 8.72], [-3.232, 4.571, 8.72], [0.0, 0.0, 8.72], [0.0, 4.571, 8.72], [-1.614, 4.566, 10.378], [-4.846, 4.571, 10.363], [1.618, 4.576, 10.372], [-1.617, 6.85, 10.287], [1.619, 2.292, 10.287], [-1.615, 2.286, 10.292], [-3.228, 6.857, 11.914], [0.023, 2.303, 11.908], [-0.022, 6.841, 11.91], [-3.24, 4.56, 11.994], [3.245, 4.584, 11.995], [0.008, 4.571, 12.044], [-1.7, 4.469, 13.656], [-4.842, 4.585, 13.627], [1.689, 4.661, 13.637], [-1.629, 6.842, 13.436], [1.634, 2.309, 13.434], [-1.614, 2.281, 13.397], [-4.244, 9.888, 16.011], [-2.683, 12.227, 16.169], [-5.371, 13.052, 15.978], [-8.031, 13.752, 15.904], [-6.931, 10.738, 16.177], [-6.409, 16.048, 16.2], [-3.696, 8.452, 18.142], [-2.129, 10.701, 18.138], [-4.799, 11.471, 18.15], [-7.464, 12.244, 18.141], [-3.191, 13.753, 18.169], [-5.904, 14.5, 18.142], [-4.263, 9.95, 20.336], [-2.647, 12.235, 20.336], [-5.34, 12.997, 20.336], [-8.033, 13.758, 20.336], [-6.956, 10.711, 20.336], [-6.417, 16.044, 20.336], [-3.724, 8.426, 22.559], [-2.108, 10.711, 22.559], [-4.801, 11.473, 22.559], [-7.495, 12.235, 22.559], [-3.185, 13.758, 22.559], [-5.879, 14.52, 22.559]]}, "run_times": ["search of a film's placings with PET-MAD (60 atoms): 41 s on 16 vCPUs (AMD EPYC).", "r²SCAN+rVV10 relaxation of a slab, 5 runs (24 to 60 atoms): 25 to 137 s each on 16 vCPUs (AMD EPYC, Intel Xeon).", "r²SCAN+rVV10 levels of a slab (60 atoms): 44 s on 16 vCPUs (Intel Xeon)."]}